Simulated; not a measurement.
{"material": "amorphous Si₉₅Ba₅ oxynitride with 19% N", "family": "silicate glasses and oxynitrides", "design": {"base": "Si", "second": "Ba", "second_percent": 5, "third": null, "third_percent": 0, "fourth": null, "fourth_percent": 0, "nitrogen": 19}, "nominal_atomic_percent": {"Ba": 1.8, "N": 12.17, "O": 51.87, "Si": 34.16}, "method": "One cell of this glass, which learned potentials quenched from the melt and DFT then relaxed. One cell's values scatter about the glass's. Springs kept the hot anions from pairing. So fast a quench leaves more disorder than a real glass has, and the composition may really crystallise or unmix. VASP then calculated the cells in r²SCAN+rVV10 at one k-point, without spin. A cell counts as relaxed if no force is over 0.15 eV/Å. A learned potential proposes how the ions follow a strain or a field, and directions in which it slides are pinned. That can leave one cell's modulus a fifth too high. The moduli are Voigt's averages, an upper bound. Neighbours are counted within 1.32 times the cation's usual distance to its three nearest anions, and their means are over the cations. The mean bond length averages each kind of bond's median. The formation energy is from the elements' crystals and molecules, whose runs had their own cutoff and k-meshes, with no correction. The electrons' responses are plain r²SCAN's. The spectrum is of independent electrons on a finer mesh, with the empty bands raised by HSE06's shift. Tauc's line is fitted where α is 30,000 to 200,000 per cm, and no gap is given where it ends well below the cells' lowest transitions. The index is at 633 nm, from ε∞ in a finite field, with that spectrum's dispersion.", "check_against_measurements": {"summary": "Against measurements on dense films and bulk glasses of oxides and oxynitrides, this method's mean error, and its root-mean-square error in a change, were: density 1% low and 5% (45 cases); Young's modulus 18% low and 21% (29 cases); index 1% high and 3% (34 cases); dielectric constant κ 3% low and 37% (76 cases); Tauc gap 13% low and 23% (31 cases, and 1 with no value). Over amorphous materials of all sorts, they were 1% high and 2% for 50 bond lengths, and 1% high and 13% for 53 coordination numbers. No formation energy or thermal conductivity was compared.", "properties": {"density": {"bar": "met", "least_change_taken_as_resolved": "12%"}, "Young's modulus": {"bar": "missed, with an error in a change of 21% (23% among films), against a bar of 11% and 64% for predicting no change", "least_change_taken_as_resolved": "26%"}, "refractive index": {"bar": "missed, with an error in a change of 4.1% among films, against a bar of 3.5% and 19% for predicting no change", "least_change_taken_as_resolved": "7%"}, "dielectric constant κ": {"bar": "missed, with an error in a change of 37% (45% among films), against a bar of 15% and 90% for predicting no change", "least_change_taken_as_resolved": "57%"}, "Tauc gap": {"bar": "missed, with an error in a change of 23%, against a bar of 9% and 39% for predicting no change", "least_change_taken_as_resolved": "26%"}, "mean bond length": {"bar": "missed, with an error in a change of 2.7% among films, against a bar of 2% and 22% for predicting no change", "least_change_taken_as_resolved": "4%"}, "mean coordination number": {"bar": "missed, with an error in a change of 13% (15% among films), against a bar of 10% and 69% for predicting no change", "least_change_taken_as_resolved": "17%"}}}, "atoms_in_the_cell": {"Ba": 2, "N": 12, "O": 52, "Si": 34}, "density_g_per_cm3": 2.557, "youngs_modulus_gpa": 79.188, "mean_coordination": 4.083, "mean_bond_length_angstrom": 1.742, "formation_energy_ev_per_atom": -2.569, "static_dielectric_constant": 5.107, "refractive_index": 1.57, "tauc_gap_ev": 6.172, "bulk_modulus_gpa": 47.91, "shear_modulus_gpa": 32.334, "electronic_dielectric_constant": 2.426, "hse06_gap_between_levels_at_gamma_ev": 3.968, "failures": [], "structure_from_the_learned_potential": {"cubic_cell_side_angstrom": 11.364, "positions_angstrom": {"Ba": [[7.953, 5.494, 8.828], [1.375, 6.506, 10.138]], "N": [[4.214, 10.624, 5.486], [5.976, 9.847, 9.814], [4.655, 7.768, 6.235], [2.084, 8.762, 5.804], [8.787, 9.672, 8.436], [2.143, 10.963, 2.251], [8.13, 9.312, 10.992], [11.045, 9.283, 7.601], [4.643, 1.39, 10.292], [5.169, 6.5, 1.969], [7.37, 0.533, 9.628], [9.568, 7.478, 4.398]], "O": [[0.352, 6.604, 1.478], [2.536, 6.067, 6.372], [4.394, 1.336, 2.921], [2.014, 10.723, 7.313], [6.674, 2.599, 3.579], [10.254, 7.28, 9.557], [2.235, 8.023, 8.118], [1.756, 0.484, 10.218], [3.554, 6.677, 11.073], [3.532, 10.538, 0.076], [5.209, 0.329, 7.883], [6.426, 1.207, 5.727], [11.03, 2.849, 4.344], [6.692, 3.09, 9.913], [8.769, 2.551, 8.438], [10.776, 2.875, 6.919], [6.211, 5.645, 7.256], [9.619, 2.134, 2.121], [8.902, 11.034, 1.515], [8.577, 2.762, 5.419], [9.985, 4.973, 5.632], [10.034, 5.242, 3.052], [8.384, 0.646, 3.911], [9.01, 9.617, 5.767], [1.445, 11.067, 4.791], [7.121, 7.581, 5.614], [3.547, 8.679, 2.055], [2.919, 1.74, 0.846], [0.633, 6.208, 4.486], [9.729, 0.494, 6.93], [10.872, 0.009, 3.15], [5.456, 8.694, 3.801], [5.597, 5.687, 4.628], [5.036, 4.516, 11.141], [5.915, 2.474, 1.089], [8.911, 2.472, 11.006], [1.965, 3.986, 4.925], [10.199, 8.704, 1.2], [0.641, 8.971, 3.091], [1.416, 8.834, 0.628], [6.422, 9.98, 6.117], [5.956, 9.049, 1.249], [0.008, 1.806, 0.228], [10.604, 10.73, 10.894], [10.522, 4.283, 0.668], [4.586, 3.985, 2.829], [10.959, 1.253, 9.075], [1.015, 4.198, 2.452], [9.129, 7.365, 7.197], [6.193, 7.114, 10.878], [3.17, 6.025, 3.769], [1.884, 1.936, 3.318]], "Si": [[9.453, 0.612, 2.708], [1.325, 9.216, 7.341], [0.886, 10.573, 3.36], [5.068, 8.207, 2.312], [7.718, 10.204, 9.588], [10.105, 2.692, 0.692], [10.345, 6.081, 4.452], [5.917, 6.543, 6.0], [5.559, 11.346, 6.34], [5.23, 9.139, 5.35], [0.287, 8.24, 1.689], [10.089, 1.773, 7.844], [9.86, 8.249, 8.386], [6.469, 8.761, 11.114], [2.689, 9.72, 1.209], [4.939, 6.155, 0.226], [2.066, 5.607, 4.88], [0.16, 0.655, 10.46], [5.392, 2.598, 2.626], [2.566, 10.414, 5.762], [11.151, 5.124, 1.935], [3.195, 0.72, 10.971], [5.649, 0.184, 9.449], [1.12, 3.242, 3.77], [10.071, 3.377, 5.533], [9.656, 10.263, 7.078], [8.706, 7.989, 5.664], [7.522, 1.784, 4.68], [9.468, 9.932, 0.468], [4.666, 5.537, 3.314], [5.446, 2.919, 10.973], [2.872, 1.14, 2.362], [7.964, 2.082, 9.769], [3.016, 7.603, 6.621]]}}, "structure_relaxed_by_dft": {"cubic_cell_side_angstrom": 11.312, "positions_angstrom": {"Ba": [[7.88, 5.548, 8.905], [1.348, 6.472, 10.084]], "N": [[4.216, 10.568, 5.451], [5.923, 9.806, 9.749], [4.651, 7.725, 6.235], [2.088, 8.73, 5.799], [8.754, 9.638, 8.38], [2.133, 10.904, 2.242], [8.076, 9.249, 10.911], [11.006, 9.254, 7.576], [4.608, 1.389, 10.245], [5.158, 6.458, 1.964], [7.317, 0.536, 9.536], [9.49, 7.436, 4.327]], "O": [[0.357, 6.554, 1.469], [2.515, 6.049, 6.371], [4.42, 1.292, 2.901], [2.022, 10.708, 7.288], [6.674, 2.616, 3.553], [10.184, 7.231, 9.506], [2.242, 8.011, 8.122], [1.744, 0.455, 10.18], [3.53, 6.682, 11.013], [3.533, 10.477, 0.084], [5.133, 0.361, 7.836], [6.392, 1.24, 5.719], [10.987, 2.825, 4.322], [6.643, 3.088, 9.841], [8.74, 2.57, 8.379], [10.78, 2.885, 6.899], [6.217, 5.602, 7.236], [9.532, 2.127, 2.123], [8.834, 10.969, 1.495], [8.554, 2.765, 5.413], [9.965, 4.971, 5.62], [9.992, 5.179, 3.035], [8.331, 0.628, 3.916], [8.992, 9.589, 5.705], [1.42, 11.019, 4.784], [7.062, 7.591, 5.582], [3.521, 8.614, 2.068], [2.908, 1.737, 0.854], [0.631, 6.195, 4.451], [9.697, 0.513, 6.875], [10.817, 0.016, 3.116], [5.452, 8.658, 3.792], [5.581, 5.64, 4.615], [4.982, 4.497, 11.089], [5.912, 2.469, 1.068], [8.856, 2.433, 10.942], [1.955, 3.976, 4.926], [10.14, 8.638, 1.193], [0.633, 8.918, 3.092], [1.401, 8.783, 0.618], [6.42, 9.965, 6.137], [5.916, 9.012, 1.236], [11.311, 1.767, 0.253], [10.538, 10.65, 10.822], [10.464, 4.249, 0.642], [4.545, 3.945, 2.82], [10.914, 1.249, 9.038], [1.029, 4.151, 2.424], [9.082, 7.332, 7.138], [6.162, 7.069, 10.813], [3.163, 6.012, 3.764], [1.926, 1.917, 3.348]], "Si": [[9.38, 0.595, 2.694], [1.337, 9.2, 7.33], [0.873, 10.524, 3.349], [5.052, 8.164, 2.313], [7.669, 10.159, 9.514], [10.036, 2.661, 0.691], [10.29, 6.058, 4.416], [5.903, 6.497, 5.984], [5.524, 0.009, 6.309], [5.263, 9.083, 5.353], [0.278, 8.187, 1.689], [10.061, 1.783, 7.803], [9.813, 8.214, 8.333], [6.417, 8.723, 11.046], [2.678, 9.656, 1.208], [4.902, 6.13, 0.228], [2.056, 5.595, 4.872], [0.15, 0.628, 10.418], [5.388, 2.579, 2.604], [2.569, 10.379, 5.733], [11.107, 5.072, 1.914], [3.176, 0.707, 10.931], [5.598, 0.19, 9.386], [1.135, 3.216, 3.761], [10.05, 3.377, 5.517], [9.622, 10.23, 7.023], [8.664, 7.964, 5.606], [7.495, 1.795, 4.671], [9.402, 9.859, 0.455], [4.647, 5.497, 3.303], [5.403, 2.907, 10.908], [2.884, 1.119, 2.367], [7.913, 2.082, 9.691], [3.016, 7.578, 6.621]]}}, "run_times": ["melt and quench on the learned potential PET-MAD-S 1.6 (with VASP's single points, to correct its pressure), 6 runs (97 to 100 atoms): 5,635 to 6,951 s each on 4 vCPUs (AMD EPYC).", "r²SCAN+rVV10 relaxation in VASP, 6 runs (97 to 100 atoms): 338 to 696 s each on 16 vCPUs (AMD EPYC, Intel Xeon).", "r²SCAN response to a field in VASP, 4 runs (97 to 100 atoms): 760 to 961 s each on 16 vCPUs (Intel Xeon).", "r²SCAN response to a field in VASP (again, by damped steps, as the Born charges had missed their sum rule), 2 runs (97 to 100 atoms): 1,122 to 1,528 s each on 16 vCPUs (AMD EPYC, Intel Xeon).", "r²SCAN+rVV10 force constants in VASP, 4 runs (97 to 100 atoms): 405 to 521 s each on 16 vCPUs (AMD EPYC, Intel Xeon).", "r²SCAN+rVV10 elastic constants in VASP, 6 runs (97 to 100 atoms): 737 to 1,424 s each on 16 vCPUs (AMD EPYC, Intel Xeon).", "HSE06 levels in VASP, 4 runs (97 to 100 atoms): 136 to 256 s each on 16 vCPUs (AMD EPYC, Intel Xeon).", "r²SCAN optical spectrum in VASP, 4 runs (97 to 100 atoms): 399 to 870 s each on 16 vCPUs (AMD EPYC, Intel Xeon)."]}